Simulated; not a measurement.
{"formula": "Pd4Pt2Au", "space_group": "C2/m", "property": "Bader charges", "method": {"name": "r²SCAN, with Bader's analysis of the density", "program": "our DFT code", "known_error": "In our tests on over 100 crystals, our DFT code's and VASP's mean charges of an element differed by 0.01 e in the median, and by about 0.3 e at most, in perchlorates, where our DFT code's match a calculation with all the electrons."}, "notes": ["A Bader charge is not an oxidation state: in a salt it's usually smaller, and in an alloy it also counts how the atoms share the space.", "Our own script averages the atoms' charges, and gives any maximum of the density on a bond between two like atoms of a non-metal or metalloid to those atoms.", "Electrons between the atoms, as in an electride, count as an atom's unless the density has a maximum there.", "The values leave out spin–orbit coupling."], "caution": "The crystal's structure or ground state is in some doubt; see the notes after the results.", "values": {"mean_charges_e": {"Pd": 0.09, "Pt": -0.12, "Au": -0.12}, "mean_basin_volumes_Å3": {"Pd": 14.5, "Pt": 16.4, "Au": 16.8}}, "structure": {"cell": {"a": 8.776, "b": 3.939, "c": 6.289, "beta": 98.44}, "sites": [["Pd", "4i", 0.2848, 0, 0.8545], ["Pd", "4i", 0.4289, 0, 0.2893], ["Pt", "4i", 0.1441, 0, 0.4317], ["Au", "2a", 0, 0, 0]], "relaxed_in": "r²SCAN", "starting_structure": "a calculated one from the Alexandria database"}, "ground_state": {"method": "r²SCAN", "program": "our DFT code", "energy_above_hull_meV_per_atom": 25, "magnetic_order": "ferromagnetic", "kind_of_order_is_decided_in_this_method": false}, "notes_on_the_results": {"notes": ["The remaining notes are on the crystal's structure and ground state.", "The magnetic order is undecided, since the lowest states are too close to rank with confidence. DFT often gives a metal weak moments that the real one lacks, so this one's may not be real.", "The moments vanish in a run with spin–orbit coupling, so the magnetic order that is given may exist only without it."]}, "run_times": {"this_property": ["Our DFT code, r²SCAN single point with Bader charges (7 atoms, 810 k-points, spin-polarised): 53 s on 16 vCPUs (AMD EPYC)."]}}